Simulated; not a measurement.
{"fragment": "HCOOH", "formula": "CH2O2", "face": "Mo(321)", "about": "Part of a network of reactions for the thermal atomic layer deposition of Mo on itself. The slab was cut from the crystal at rev-vdW-DF2's lattice (a = 3.149 Å), and is 8.2 Å thick, with its lowest 45% of atoms held. It has narrow (110) terraces, between close-packed steps. In rev-vdW-DF2's tests of this slab with Cl, CO and an adatom, a finer k-mesh than the energies' moved an energy of adsorption by up to 0.02 eV (0.9%), a wider cell (where the site was the same) by 0.010 eV (0.5%), and more held layers by 0.007 eV (0.4%), where the percentages are of those energies' mean size.", "method": "Plane-wave PAW DFT. rev-vdW-DF2 made the structures and vibrations, from starts that learned potentials proposed, and r²SCAN+rVV10, optB88-vdW and RPBE are single points on those structures. optB88-vdW is close kin to rev-vdW-DF2, so their agreement shows little, and RPBE has no dispersion, so it binds large fragments too weakly. A star marks what is adsorbed. Each fragment is alone in its cell on a clean face, where a film that grows is crowded and rough. Energies are electronic, with no zero-point energy unless they say so. The slab is Mo66, with its lowest 30 atoms held, in a cell of 1.11 nm² by 25 Å, with a dipole correction. Its k-mesh is 2×2 shifted for structures and 3×3 for energies, which are extrapolated from a Gaussian smearing of 0.2 eV. Each energy had a search for lower electronic states. rev-vdW-DF2's also tested for a magnet, and the other methods have spin only where it found one. Free molecules and solids were relaxed in rev-vdW-DF2 too, in cells and meshes of their own, and each method has one cutoff for them and the slab. Atoms count as bonded within 1.22 times the sum of their covalent radii plus 0.1 Å, and hollows of different stacking aren't told apart. Wavenumbers are with the slab held still, so by the reduced mass the stretch of a bond to one of its atoms is too low, by up to about half where that atom is much the lighter.", "search": "The learned potential PET-MAD relaxed 112 starts, which were made by docking it at random sites. It then tried 64 changes to the lowest. Another learned potential relaxed 144 more starts. DFT relaxed 5 of the proposed structures.", "known_errors": ["Against 9 binding energies of H, O and small molecules on Ru, Rh and Ir, derived from measurements, the mean absolute error was 0.33 eV (29% of the mean size) in rev-vdW-DF2, 0.49 (43%) in r²SCAN+rVV10, 0.33 (29%) in optB88-vdW and 0.29 (25%) in RPBE. In rev-vdW-DF2, all of them were too strong. RPBE's error is mostly that of NH₃ and two alkanes, which it binds too weakly or not at all. In rev-vdW-DF2, 7 differences between them of over 0.2 eV (0.61 on average) were 25% off, and 100% had the right sign. So rev-vdW-DF2 missed our pass mark (0.2 eV and 25%, with differences under 50% off and 85% right in sign). Trends between faces are barely tested. No measured case had a halogen, a precursor or a large ligand, or was on Mo or a compound.", "A random 75 early fragments were searched again, about three times as hard and from another seed. In rev-vdW-DF2 that found a state over 0.1 eV lower (3% of a mean formation energy) in 6 of them, by at most 0.8 eV. The larger ones among them had had about 50 to 65 starts on PET-MAD, where later ones have 112."], "first_starts_that_became_something_else_on_PET-MAD": {"COOH* + H*": 2}, "adsorption_energy_eV": {"reaction": "HCOOH(g) → HCOOH*", "rev-vdW-DF2": -1.76, "r²SCAN+rVV10": -2.05, "optB88-vdW": -1.76, "RPBE": -1.07, "range": "0.98 eV, 59% of their mean size (0.29 eV without RPBE)", "signs": "agree"}, "formation_energy_eV": {"reaction": "2 H2O(g) + CH4(g) → HCOOH* + 3 H2(g)", "rev-vdW-DF2": 0.21, "r²SCAN+rVV10": 0.2, "optB88-vdW": 0.14, "RPBE": 1.07, "range": "0.93 eV, 230% of their mean size (0.07 eV without RPBE)", "signs": "agree"}, "desorption": {"about": "Whole, by detailed balance with an ideal gas, assuming that every collision sticks with no barrier, on 15 sites a nm². It may react sooner. The adsorbate's atoms vibrate harmonically on a rigid slab, with imaginary modes and those under 50 cm⁻¹ raised to that, which understates the entropy of what is loosely bound.", "°C": [200, 300, 400], "rev-vdW-DF2_zero_point_change_on_adsorbing_eV": 0.0, "free_energy_of_adsorption_at_10_Pa_eV": {"rev-vdW-DF2": [-0.49, -0.23, 0.03], "r²SCAN+rVV10": [-0.77, -0.51, -0.25], "optB88-vdW": [-0.49, -0.22, 0.03], "RPBE": [0.21, 0.47, 0.73]}, "log10_rate_constant_per_s": {"rev-vdW-DF2": [-1.1, 2.1, 4.2], "r²SCAN+rVV10": [-4.2, -0.5, 2.1], "optB88-vdW": [-1.1, 2.1, 4.2], "RPBE": [6.3, 8.2, 9.5], "range": [10.5, 8.7, 7.4], "range_without_RPBE": [3.1, 2.6, 2.1]}}, "in_rev-vdW-DF2": {"bonded": "O to 1 Mo (×2); C to 2 Mo", "bonds_to_the_slab_Å": {"O1–Mo(s)": [2.0], "C2–Mo(s)": [2.29, 2.33], "O4–Mo(s)": [2.26]}, "own_bonds_Å": {"O1–C2": 1.34, "C2–H3": 1.1, "C2–O4": 1.46, "O4–H5": 0.99}, "bader_charge_e": -0.77, "bader_charges_e": {"O1": -1.06, "C2": 0.69, "H3": 0.07, "O4": -1.04, "H5": 0.57}, "work_function_eV": {"clean": 4.45, "with_it": 4.47}, "d_band_centre_of_the_bonded_atoms_when_clean_eV": -0.15, "largest_move_of_a_slab_atom_Å": 0.16, "wavenumbers_cm-1": "69 127 145 272 400 434 516 554 785 1006 1051 1187 1304 2973 3480", "poses_and_their_eV_above_it_on_the_structures_mesh": [["O to 1 Mo (×2); C to 2 Mo", 0.0], ["O to 1 Mo (×2); C to 2 Mo", 0.03], ["O to 2 Mo; C to 1 Mo; O to 1 Mo", 0.05], ["O to 2 Mo; C to 3 Mo; O to 1 Mo", 0.09], ["O to 3 Mo; C to 3 Mo; O to 1 Mo", 0.26]], "structure_Å": "O1 0.00 0.00 2.11; C2 -1.24 0.50 1.98; H3 -2.02 0.06 2.62; O4 -1.36 1.95 2.14; H5 -0.48 2.35 1.95; Mo(s) -0.15 -0.45 0.16; Mo(s) -2.11 1.42 0.07"}, "run_times": ["a search for a fragment's poses with the learned potential PET-MAD (71 atoms): 361 s on 16 vCPUs (Intel Xeon).", "relaxations with a learned potential, and not DFT (71 atoms): 14 s on one shared H100.", "rev-vdW-DF2 relaxation of a slab, 6 runs (66 to 71 atoms): 29 to 355 s each on 16 vCPUs (AMD EPYC, Intel Xeon).", "rev-vdW-DF2 single point on a slab, with a search for lower electronic states, 3 runs (66 to 71 atoms): 16 to 300 s each on 16 vCPUs (AMD EPYC).", "r²SCAN+rVV10 single point on a slab, with a search for lower electronic states, 2 runs (66 to 71 atoms): 117 to 245 s each on 16 vCPUs (AMD EPYC, Intel Xeon).", "optB88-vdW single point on a slab, with a search for lower electronic states, 2 runs (66 to 71 atoms): 36 to 188 s each on 16 vCPUs (AMD EPYC, Intel Xeon).", "RPBE single point on a slab, with a search for lower electronic states, 2 runs (66 to 71 atoms): 34 to 285 s each on 16 vCPUs (AMD EPYC, Intel Xeon).", "rev-vdW-DF2 force constants of an adsorbate by finite differences in the DFT code (71 atoms): 522 s on 16 vCPUs (AMD EPYC)."]}